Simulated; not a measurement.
{"formula": "Ta2O3(SeO4)2", "space_group": "R-3m", "property": "phonon spectrum", "method": {"name": "harmonic phonons by finite displacements in r²SCAN+rVV10", "program": "Our DFT code for the forces and phonopy 4.13 for the interpolation, with our own scripts for the force constants and sums", "known_error": "In our tests of r²SCAN, 11 of 136 crystals with a measured structure had an imaginary mode, and in 7 crystals whose lowest mode was at 20i to 73i cm⁻¹, VASP's lay within 9 cm⁻¹ of it."}, "notes": ["The force constants are from frozen waves at 4 distinct wavevectors, on a superlattice that is at least 10 Å across.", "The LO–TO splitting is from Born charges and ε∞ found by perturbation theory in our DFT code with r²SCAN.", "The optical frequencies at Γ are without the shift of the longitudinal modes.", "The zone's boundary is listed only where a wave doubles the cell.", "The dispersion's lines are in the reciprocal axes of the conventional cell, and run from Γ up to the wave that doubles the primitive cell. A point with * is interpolated, which is least sure for the lowest branches, and can make a real mode imaginary. At ζ = 0 the longitudinal modes have their shift for that direction.", "A negative frequency is an imaginary one.", "Wavevectors q are in the reciprocal axes of the conventional cell.", "The values leave out spin–orbit coupling.", "The remaining notes are on the crystal's structure and ground state.", "In a wide-gap oxide of Ti, V, Nb, Ta, Mo or W, the gap in r²SCAN+rVV10 is typically 0 to 15% below the measured edge of absorption, by our tests."], "caution": "Some of these results are doubtful; see the notes after them.", "values": {"has_imaginary_modes": true, "most_imaginary_frequency_cm-1": -66, "most_imaginary_at": "q = (0, 0, 3/2)", "highest_frequency_cm-1": 1085, "optical_frequencies_at_gamma_cm-1": [-61, -58, -58, 91, 91, 123, 135, 135, 171, 183, 183, 186, 196, 196, 219, 247, 247, 280, 280, 287, 317, 317, 317, 379, 379, 395, 395, 395, 408, 408, 408, 650, 650, 798, 798, 802, 802, 879, 969, 992, 1024, 1084], "highest_longitudinal_frequency_at_gamma_cm-1": 1085, "frequencies_at_zone_boundary_cm-1": {"q = (0, 0, 3/2)": [-66, -66, -61, 36, 36, 43, 89, 89, 123, 150, 150, 156, 165, 165, 186, 210, 210, 242, 242, 249, 268, 268, 284, 328, 328, 377, 377, 388, 394, 394, 397, 407, 408, 408, 650, 650, 798, 798, 802, 802, 963, 974, 1017, 1052, 1083], "q = (0, 1/2, 1)": [-63, 57, 65, 87, 97, 112, 125, 128, 139, 161, 175, 180, 185, 186, 194, 196, 235, 245, 259, 271, 271, 276, 288, 310, 317, 341, 341, 368, 371, 388, 405, 412, 417, 433, 657, 733, 772, 806, 807, 926, 940, 992, 994, 1043, 1064], "q = (1/2, 0, 1/2)": [-61, 58, 72, 84, 96, 122, 128, 132, 140, 163, 164, 169, 172, 190, 202, 208, 232, 243, 254, 269, 273, 276, 288, 317, 319, 339, 346, 365, 368, 393, 403, 415, 418, 429, 657, 734, 773, 804, 808, 930, 938, 994, 994, 1043, 1063]}, "dispersion_cm-1": {"(ζ, 0, 0)": {"ζ = 0": [-61, -58, -58, 0, 0, 0, 91, 91, 123, 135, 171, 182, 183, 183, 186, 196, 219, 247, 247, 249, 280, 287, 317, 317, 317, 320, 379, 384, 395, 395, 403, 408, 408, 408, 650, 731, 798, 802, 802, 879, 969, 992, 992, 1024, 1084], "ζ = 3/4*": [-63, 33, 52, 63, 64, 85, 106, 130, 139, 149, 156, 162, 178, 185, 194, 202, 227, 232, 250, 266, 271, 279, 298, 304, 319, 346, 363, 364, 390, 394, 402, 415, 415, 424, 654, 728, 783, 801, 805, 870, 956, 981, 1005, 1040, 1080], "ζ = 5/4*": [-66, 39, 56, 64, 65, 91, 101, 126, 134, 150, 160, 168, 169, 181, 204, 212, 224, 233, 248, 268, 270, 271, 297, 311, 314, 346, 358, 365, 393, 395, 399, 413, 415, 426, 653, 728, 782, 802, 805, 871, 956, 981, 1005, 1041, 1080], "ζ = 3/2": [-63, 57, 65, 87, 97, 112, 125, 128, 139, 161, 175, 180, 185, 186, 194, 196, 235, 245, 259, 271, 271, 276, 288, 310, 317, 341, 341, 368, 371, 388, 405, 412, 417, 433, 657, 733, 772, 806, 807, 926, 940, 992, 994, 1043, 1064]}, "(ζ, ζ, 0)": {"ζ = 0": [-61, -58, -58, 0, 0, 0, 91, 91, 123, 135, 171, 182, 183, 183, 186, 196, 219, 247, 247, 249, 280, 287, 317, 317, 317, 320, 379, 384, 395, 395, 403, 408, 408, 408, 650, 731, 798, 802, 802, 879, 969, 992, 992, 1024, 1084], "ζ = 1/3*": [69, 72, 87, 94, 103, 115, 126, 135, 139, 160, 166, 180, 181, 188, 204, 219, 221, 262, 264, 266, 269, 271, 272, 314, 324, 326, 350, 356, 359, 382, 405, 423, 425, 428, 659, 753, 753, 808, 808, 934, 936, 995, 995, 1045, 1051], "ζ = 1/2": [-63, 57, 65, 87, 97, 112, 125, 128, 139, 161, 175, 180, 185, 186, 194, 196, 235, 245, 259, 271, 271, 276, 288, 310, 317, 341, 341, 368, 371, 388, 405, 412, 417, 433, 657, 733, 772, 806, 807, 926, 940, 992, 994, 1043, 1064]}, "(0, 0, ζ)": {"ζ = 0": [-61, -58, -58, 0, 0, 0, 91, 91, 123, 135, 135, 171, 183, 183, 186, 196, 196, 241, 247, 247, 280, 280, 287, 317, 317, 379, 379, 388, 395, 395, 395, 408, 408, 408, 650, 650, 798, 798, 802, 802, 967, 969, 1024, 1044, 1085], "ζ = 3/4*": [-62, -62, -61, 25, 25, 29, 90, 90, 123, 140, 140, 163, 175, 175, 186, 204, 204, 244, 244, 245, 273, 273, 286, 323, 323, 378, 378, 388, 394, 394, 396, 408, 408, 408, 650, 650, 798, 798, 802, 802, 964, 972, 1020, 1048, 1084], "ζ = 3/2": [-66, -66, -61, 36, 36, 43, 89, 89, 123, 150, 150, 156, 165, 165, 186, 210, 210, 242, 242, 249, 268, 268, 284, 328, 328, 377, 377, 388, 394, 394, 397, 407, 408, 408, 650, 650, 798, 798, 802, 802, 963, 974, 1017, 1052, 1083]}}, "density_of_states": {"bin_width_cm-1": 100, "percent_of_modes": [10, 21, 18, 16, 8, 0, 2, 5, 5, 7, 5], "percent_imaginary": 2.2}, "mean_frequency_cm-1": null, "zero_point_energy_meV_per_atom": null, "vibrational_entropy_J_per_K_mol_atoms": null, "isochoric_heat_capacity_J_per_K_mol_atoms": null}, "structure": {"cell": {"a": 5.44, "c": 24.887}, "sites": [["Ta", "6c", 0, 0, 0.1246], ["Se", "6c", 0, 0, 0.3822], ["O", "6c", 0, 0, 0.3184], ["O", "9d", 0.5, 0, 0.5], ["O", "18h", 0.1619, 0.8381, 0.5923]], "relaxed_in": "r²SCAN+rVV10", "starting_structure": "a calculated one, made by putting other elements into a structure from the Materials Project or the Crystallography Open Database and relaxing it with the learned potential PET-OMat"}, "ground_state": {"method": "r²SCAN+rVV10", "program": "our DFT code", "energy_above_hull_meV_per_atom": 37, "magnetic_order": "none"}, "notes_on_the_results": {"notes": ["There are imaginary modes at 4 of the 4 wavevectors that were calculated. The lowest calculated mode is 66i cm⁻¹ at q = (0, 0, 3/2). It has 90% of its kinetic energy on O. O moves furthest. So the crystal would distort at 0 K, unless zero-point motion prevents it. Heat can make such a structure stable, which harmonic phonons can't show.", "The sums over the modes don't count as values, since they need every mode to be real. With every imaginary mode, which is 2.2% of all, taken as a real one of the same size, the sums over the zone give a mean frequency of 394 cm⁻¹, a zero-point energy of 73.2 meV per atom, and at 298 K an entropy of 21.4 and a heat capacity of 18.3 J/(K·mol of atoms). The lowest gap in the spectrum runs from 433 to 650 cm⁻¹."]}, "run_times": {"this_property": ["Our DFT code, r²SCAN+rVV10 single point (15 atoms, 128 k-points): 16 s on 4 vCPUs (AMD EPYC).", "Our DFT code, r²SCAN+rVV10 single point, 49 runs: from 6 s (15 atoms, 128 k-points) to 29 s (30 atoms, 64 k-points) on 16 vCPUs, summing to 14 min.", "Our DFT code, r²SCAN DFPT permittivity and Born charges with their ground state (15 atoms, 49 k-points, further k-points of its own for the field's response): 16 s on 16 vCPUs (AMD EPYC).", "phonopy, phonon spectrum and thermal properties from given force constants (15 atoms): 3 s on 4 vCPUs (AMD EPYC).", "phonopy, phonon density of states from given force constants (15 atoms): 2 s on 4 vCPUs (AMD EPYC).", "phonopy, phonon dispersion from given force constants (15 atoms): 1 s on 4 vCPUs (AMD EPYC).", "Together these used 3.8 vCPU-hours."]}}